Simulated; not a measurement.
{"formula": "K2(N3)I", "space_group": "P4/mbm", "property": "effective masses", "method": {"name": "r²SCAN without spin–orbit coupling or phonons, as the bare bands' conductivity masses, averaged over each edge's carriers at 300 K", "program": "The DFT code and BoltzTraP2 26.3.1", "known_error": "In our tests against HSE06 with spin–orbit coupling, r²SCAN's mean masses were 8% off for the electrons of 12 semiconductors and 13% off for the holes of nine, which were mostly too light."}, "notes": ["A carrier's mass is the harmonic mean over directions.", "The distance to the next band is the least at one k-point, among the states within 0.1 eV of the edge.", "Spin–orbit coupling on its heavy atoms can change the masses markedly.", "Spin–orbit coupling splits a degenerate valence top, and can make the holes' density-of-states mass lighter.", "The remaining notes are on the crystal's structure and ground state.", "r²SCAN makes azides too stable beside N₂. So an azide can seem stable though the real one would release energy by giving off N₂.", "The gap in r²SCAN is typically 20 to 30% too narrow, by our tests.", "With spin–orbit coupling a gap in r²SCAN is usually too narrow, so it needn't be nearer the real one than the gap without."], "caution": "Some of these results are doubtful; see the notes after them.", "values": {"electron_mass_mₑ": 0.77, "electron_masses_by_direction_mₑ": {"in the ab plane": 0.59, "along c": 1.9}, "electron_density_of_states_mass_mₑ": 0.84, "effective_density_of_conduction_states_at_300_K_per_cm3": 1.9e+19, "conduction_bottom_at": "Z", "distance_to_the_next_conduction_band_eV": 0.3, "hole_mass_mₑ": 1.2, "hole_masses_by_direction_mₑ": {"in the ab plane": 0.81, "along c": 15}, "hole_density_of_states_mass_mₑ": 4.2, "effective_density_of_valence_states_at_300_K_per_cm3": 2.1e+20, "valence_top_at": "A", "distance_to_the_next_valence_band_eV": 0.0}, "structure": {"cell": {"a": 6.077, "c": 7.712}, "sites": [["K", "4e", 0, 0, 0.2661], ["N", "2c", 0, 0.5, 0.5], ["N", "4h", 0.1368, 0.6368, 0.5], ["I", "2d", 0, 0.5, 0]], "relaxed_in": "r²SCAN", "starting_structure": "a calculated one, made by putting other elements into a structure from the Materials Project or the Crystallography Open Database and relaxing it with the learned potential PET-OMat"}, "ground_state": {"method": "r²SCAN", "program": "dft", "energy_above_hull_meV_per_atom": 8, "magnetic_order": "none"}, "notes_on_the_results": {"notes": ["Two bands meet at the valence top, to within 5 meV.", "With spin–orbit coupling the valence top is at Z, so the holes' masses may differ from these."]}, "run_times": {"this_property": ["r²SCAN single point with band energies, 2 runs (12 atoms, 36 k-points): 7 s (bands at 1 k-point) and 16 s (bands at 30 k-points) on 4 vCPUs (Intel Xeon).", "r²SCAN single point with band energies, 5 runs (12 atoms, 36 k-points): from 8 s (bands at 170 k-points) to 23 s (bands at 247 k-points) on 16 vCPUs (Intel Xeon), summing to 73 s.", "BoltzTraP2, band interpolation and Boltzmann transport (12 atoms, 5 bands, 662 irreducible k-points): 14 s on 4 vCPUs (AMD EPYC).", "Together these used 22 vCPU-minutes."]}}